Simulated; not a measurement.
{"formula": "Y5BiSb4", "space_group": "R-3m", "property": "electric field gradients and quadrupole couplings", "method": {"name": "r²SCAN+rVV10", "program": "dft", "known_error": "In our tests on 74 crystals, 83 quadrupole couplings of various elements lay typically 10% from the measured ones, and within 25% four times in five, though small ones can be far off."}, "notes": ["Spin–orbit coupling is left out, which can move the gradients at and beside Bi and Sb. In our tests it moved some heavy elements' by next to nothing, and Bi's in Bi₂Se₃ by over half."], "caution": "Some of these results are doubtful; see the notes after them.", "structure": {"cell": {"a": 4.387, "c": 53.75}, "sites": [["Y", "3a", 0, 0, 0], ["Y", "6c", 0, 0, 0.2011], ["Y", "6c", 0, 0, 0.3994], ["Bi", "3b", 0, 0, 0.5], ["Sb", "6c", 0, 0, 0.0994], ["Sb", "6c", 0, 0, 0.3002]], "relaxed_in": "r²SCAN+rVV10", "starting_structure": "a guess, made by putting other elements into another crystal's structure, and relaxing or resizing it with learned potentials"}, "values": {"sites": null}, "ground_state": {"method": "r²SCAN+rVV10", "program": "dft", "energy_above_hull_meV_per_atom": 0, "magnetic_order": "none"}, "notes_on_the_results": {"notes": ["The gradients are for atoms at rest. Vzz is the tensor's principal value of largest size, in 10²¹ V/m², and η its asymmetry. C_Q is the size of eQVzz/h, for ²⁰⁹Bi, which has spin 9/2 and Q = −422 mb (arXiv:2503.19488). A site's number counts its element's sites in the structure's order. None is given as a value, since a gradient at Bi didn't settle.", "The gradient at Bi didn't settle, since its Vzz of about +0.33 changes by 0.18 on a coarser mesh of k-points.", "Vzz at other sites: Y1 +0.02, Y2 −0.01, Y3 under 0.005 in size, Sb1 −0.21, Sb2 −0.06.", "At another element's site that isn't called unsure, a coarser mesh of k-points may change the gradient by up to a quarter, or by 0.04 × 10²¹ V/m² where it is small."]}, "run_times": {"this_property": ["r²SCAN+rVV10 single point with electric field gradients, 2 runs (10 atoms, 800 eV cutoff): 27 s (675 k-points) and 57 s (1,600 k-points) on 16 vCPUs (AMD EPYC)."]}}